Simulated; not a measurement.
{"formula": "Sr2MgAu4Ga3", "space_group": "P-4m2", "property": "plasma frequency and Fermi velocity", "method": {"name": "r²SCAN", "program": "The DFT code and BoltzTraP2 26.3.1", "known_error": "In our tests on 28 metals, its plasma frequencies missed the measured ones by 13% in the median and were mostly too high, most of all in the magnets Fe and FeSn, at 1.7 and 2.6 times the measured."}, "notes": ["BoltzTraP2 interpolated the bands from 616 irreducible k-points. The sums over the Fermi surface are at 300 K, without spin–orbit coupling. The plasma frequency is Drude's, unscreened. All electrons are taken to have one mean free path λ, which isn't calculated. Correlations that make electrons heavier are left out."], "values": {"plasma_frequency_eV": 4.73, "rms_fermi_velocity_1e5_m_per_s": 5.89, "resistivity_times_mean_free_path_1e-16_ohm_m2": 14.1, "lowest_plasma_frequency_eV": 3.86, "highest_plasma_frequency_eV": 5.11, "resistivity_times_mean_free_path_along_best_axis_1e-16_ohm_m2": 11.8, "resistivity_times_mean_free_path_along_worst_axis_1e-16_ohm_m2": 22.5}, "structure": {"cell": {"a": 4.513, "c": 10.739}, "sites": [["Sr", "2g", 0, 0.5, 0.2592], ["Mg", "1a", 0, 0, 0], ["Au", "1c", 0.5, 0.5, 0.5], ["Au", "1d", 0, 0, 0.5], ["Au", "2g", 0, 0.5, 0.8634], ["Ga", "1b", 0.5, 0.5, 0], ["Ga", "2g", 0, 0.5, 0.6239]], "relaxed_in": "r²SCAN", "starting_structure": "a calculated one from the Alexandria database"}, "ground_state": {"method": "r²SCAN", "program": "dft", "energy_above_hull_meV_per_atom": 14, "magnetic_order": "none"}, "notes_on_the_results": {"notes": ["The plasma frequency is 5.11 eV in the ab plane and 3.86 along c, with a root mean square of 4.73. On their own k-mesh, these sums have 0.54 states per eV and atom at the Fermi level.", "The resistivity times λ is 11.8 × 10⁻¹⁶ Ω m² in the ab plane and 22.5 along c, with a harmonic mean of 14.1."]}, "run_times": {"this_property": ["r²SCAN single point with band energies (10 atoms, 196 k-points, bands at 42 k-points): 26 s on 4 vCPUs (AMD EPYC).", "r²SCAN single point with band energies, 6 runs (10 atoms, 196 k-points): from 16 s (bands at 105 k-points) to 46 s (bands at 320 k-points) on 16 vCPUs (AMD EPYC), summing to 3.2 min.", "BoltzTraP2, band interpolation and Boltzmann transport, 4 runs (10 atoms): from 7 s (7 bands, 42 irreducible k-points) to 8 s (8 bands, 616 irreducible k-points) on 4 vCPUs (AMD EPYC), summing to 31 s.", "Together these used 55 vCPU-minutes."]}}